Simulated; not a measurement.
{"formula": "Sr4O3F2", "space_group": "C2/m", "property": "orbital make-up of the electronic states", "method": {"name": "r²SCAN, with Löwdin's projections of the states", "program": "our DFT code", "known_error": "In our tests on 61 crystals, our DFT code and VASP agreed within 0.05 eV on a centre and 1 point on a share nine times in ten, but another choice of orbitals often changes a share by 10 to 60% of itself, and typically moves a centre by 0.1 eV, or by 0.3 for an early metal's d and 0.7 for a metal's p."}, "notes": ["Our DFT code projects the states on free atoms' orbitals, made orthogonal by Löwdin's method, and our own script averages over energy, so counts and shares are approximate.", "A shell's centre is the mean energy of the middle 80% of its filled states, over all its element's atoms, and its marks are the means around their 10% and 90% points. Its count includes its share of the bonds, so a formally empty shell has one too.", "What a shell has below the lowest energy that is counted, as in the 2s bands of N, O and F, is left out, so its count can be short.", "Energies are from the valence-band top, and states are counted down to −12 eV. A shell may have gaps between its marks, so its centre is a mean and needn't be a level. Weight in a distant band can pull a mark far out, and the centre too.", "The shares of the highest filled and the lowest empty state are means over any states that are degenerate with them. Those within 0.3 eV can differ, since a flatter band nearby can outweigh that state.", "The empty d shell of Sr is projected on for the shares, and not for the counts.", "The d shell of Sr is wide enough to take in part of the neighbours' states, so its weight in the filled states can be too high.", "The remaining notes are on the crystal's structure and ground state.", "The gap in r²SCAN is typically 20 to 30% too narrow, by our tests."], "caution": "Some of these results are doubtful; see the notes after them.", "values": {"filled_shells": {"O 2p": {"electrons_per_atom": 5.4, "centre_eV": -0.53, "lower_mark_eV": -1.1, "upper_mark_eV": -0.2}, "F 2p": {"electrons_per_atom": 5.8, "centre_eV": -4.18, "lower_mark_eV": -4.5, "upper_mark_eV": -3.9}}, "shares_within_0.3_eV_of_the_valence_band_top_percent": {"O 2p": 88, "Sr 4d": 8, "F 2p": 1, "the rest": 4}, "shares_within_0.3_eV_of_the_conduction_band_bottom_percent": {"Sr 4d": 16, "O 2p": 4, "F 2p": 1, "the rest": 79}, "shares_of_the_highest_filled_state_percent": {"O 2p": 92, "Sr 4d": 5, "F 2p": 1, "the rest": 2}, "shares_of_the_lowest_empty_state_percent": {"Sr 4d": 14, "O 2p": 2, "the rest": 84}}, "structure": {"cell": {"a": 12.256, "b": 3.626, "c": 9.265, "beta": 124.14}, "sites": [["Sr", "4i", 0.2321, 0, 0.2953], ["Sr", "4i", 0.4093, 0, 0.1099], ["O", "2a", 0, 0, 0], ["O", "4i", 0.2007, 0, 0.8166], ["F", "4i", 0.3634, 0, 0.62]], "relaxed_in": "r²SCAN", "starting_structure": "a calculated one from the Alexandria database"}, "ground_state": {"method": "r²SCAN", "program": "our DFT code", "energy_above_hull_meV_per_atom": 81, "magnetic_order": "none"}, "notes_on_the_results": {"notes": ["The rest of the states lies in shells that aren't named, such as most elements' outer s, or in no orbital, as between the atoms. At the conduction-band bottom it is so large that the named shells are a poor description. Most metals' empty p shells aren't projected on, so their neighbours' counts and shares take in part of that weight."]}, "run_times": {"this_property": ["Our DFT code, r²SCAN single point with density of states, 2 runs (9 atoms, 8×8×8 k-mesh, 17×17×17 k-mesh for the density of states): 48 to 59 s each on 16 vCPUs (AMD EPYC).", "Of these, the runs added for the analysis of the shells (methods run: r²SCAN) used 13 vCPU-minutes.", "Of these, the runs added for the analysis of the band edges (methods run: r²SCAN) used 16 vCPU-minutes.", "A calculation may also rest on runs that weren't added for it."]}}